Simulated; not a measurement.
{"material": "amorphous Si₇₈B₂₂ oxynitride with 16% N", "nominal_atomic_percent": {"B": 8.0, "N": 10.18, "O": 53.45, "Si": 28.36}, "how_its_cells_were_made": "The learned potential PET-MAD-S 1.6 cooled 6 melts of about 99 atoms (starting temperature 4000 to 4500 K) at 110 to 120 K/ps, with its pressure corrected to DFT's, to 45% of their starting temperature, and then to 300 K in a few ps. VASP, in r²SCAN+rVV10 without spin, then relaxed each glass's atoms and volume at 0 K. Springs kept the hot anions from pairing. So fast a quench leaves more disorder than a real glass has, and the composition may really crystallise or unmix.", "caution": "Some of these results are doubtful; see the notes after them.", "cell": "Number 3 of 6. One cell's values scatter about the glass's.", "atoms_in_the_cell": {"B": 8, "N": 10, "O": 53, "Si": 28}, "structure": {"method": "A learned potential's quench, last relaxed in r²SCAN+rVV10 by our DFT code.", "cubic_cell_side_angstrom": 11.156, "positions_angstrom": {"B": [[7.65, 8.85, 7.2], [4.6, 0.24, 1.41], [6.26, 1.69, 8.03], [9.11, 6.53, 2.76], [0.38, 9.14, 5.86], [0.86, 1.95, 10.69], [5.8, 4.83, 7.3], [10.24, 6.32, 8.9]], "N": [[6.99, 2.31, 8.89], [9.86, 8.88, 0.57], [9.14, 7.24, 4.07], [7.82, 7.48, 6.73], [0.36, 8.11, 2.88], [3.31, 11.12, 7.6], [9.42, 1.54, 4.35], [1.82, 1.98, 0.61], [2.76, 7.92, 1.28], [0.07, 5.58, 9.63]], "O": [[6.58, 8.31, 4.51], [1.22, 9.98, 6.47], [0.85, 3.01, 9.81], [5.28, 7.76, 9.4], [7.8, 9.37, 2.25], [10.34, 4.04, 0.4], [5.24, 5.65, 11.0], [9.89, 5.4, 2.67], [2.66, 5.74, 10.5], [3.56, 10.55, 1.34], [2.85, 9.72, 10.15], [7.36, 6.27, 9.32], [0.73, 0.76, 8.17], [9.46, 3.44, 9.15], [5.85, 10.9, 1.55], [5.33, 10.31, 9.46], [10.29, 10.49, 2.78], [3.98, 1.21, 5.09], [7.08, 5.75, 4.69], [5.2, 4.36, 6.17], [8.64, 2.63, 6.73], [2.84, 3.57, 4.31], [6.78, 10.96, 4.01], [7.14, 8.7, 11.01], [1.93, 1.44, 3.3], [7.05, 3.18, 4.65], [9.79, 7.56, 9.27], [3.45, 4.59, 1.67], [7.18, 4.9, 7.21], [1.67, 1.5, 5.91], [5.67, 1.14, 7.03], [5.11, 5.31, 8.36], [0.58, 7.77, 5.6], [9.28, 0.89, 8.59], [1.07, 10.02, 0.97], [0.9, 7.92, 10.36], [10.39, 9.49, 5.16], [2.39, 6.1, 3.41], [3.9, 3.46, 10.61], [8.38, 6.94, 1.67], [10.66, 9.91, 9.26], [0.79, 6.03, 1.15], [4.43, 1.6, 1.28], [8.25, 0.79, 2.02], [7.45, 9.12, 8.52], [4.95, 4.8, 3.67], [3.61, 1.06, 9.96], [10.73, 1.68, 1.98], [11.07, 0.98, 10.58], [7.59, 9.89, 6.31], [9.56, 5.73, 7.88], [0.85, 3.77, 2.47], [5.05, 10.07, 5.76]], "Si": [[6.51, 9.81, 5.1], [8.0, 6.16, 7.82], [4.44, 0.28, 6.36], [6.3, 9.01, 9.64], [6.07, 4.5, 4.79], [8.25, 8.46, 1.02], [8.38, 2.4, 5.18], [9.66, 0.86, 2.86], [10.68, 0.35, 9.14], [10.58, 8.62, 10.2], [1.21, 6.37, 10.66], [10.62, 8.04, 4.37], [1.09, 2.16, 2.12], [3.45, 2.05, 0.07], [7.68, 7.21, 5.0], [2.6, 1.99, 4.67], [1.77, 7.2, 2.34], [3.36, 4.77, 3.3], [3.82, 4.91, 0.13], [7.16, 10.84, 2.43], [2.59, 9.45, 0.63], [8.58, 2.34, 8.36], [3.75, 10.76, 9.29], [5.74, 6.22, 9.57], [10.99, 9.42, 1.81], [10.98, 4.74, 1.7], [10.73, 3.98, 9.96], [1.7, 0.27, 7.01]]}}, "density": {"method": "The volume that VASP's r²SCAN+rVV10 gave after the learned potential's quench.", "known_error": "It was 4% from the measured density (root mean square) in 45 oxide glasses and dense films.", "g_per_cm3": 2.23}, "thermal_conductivity": {"method": "Calculated by the harmonic theory of Allen and Feldman, in r²SCAN+rVV10 without spin, by our plane-wave PAW DFT code. That relaxed the cell's atoms again at its volume, to 0.003 eV/Å, and found its force constants by perturbation theory, at 500 eV and Γ. They were interpolated to 4×4×4 wavevectors, with the long-ranged forces of the Born charges. A mode's diffusivity sums its couplings to the others by the heat flux, and we gave that sum's delta function a Gaussian's standard deviation of 1.7 meV, which is four spacings of the lower half of the modes. The modes have Bose–Einstein statistics, and the structure is frozen at every temperature. Anharmonicity, the long free paths of sound waves, any electrons' heat and a film's interfaces are left out.", "known_error": "It usually reads low, and it failed its check on films. For about 55 bulk oxide glasses at room temperature, it gave a median 0.8 of the measured value, and 0.65 to 1.1 for eight in ten. About a quarter of those were measured as diffusivities, which we multiplied by our own heat capacities. For 19 oxide and nitride films the median was 0.8 too, but that range was 0.5 to 1.6, and it predicted the changes between one laboratory's films no better than assuming none. In–Zn and In–Ga–Zn oxides read 0.45 to 0.75, and no oxide of Hf or Zr could be checked. Other temperatures are nearly unchecked, and the cold values can be much lower still, as Si₃N₄'s was at 100 K.", "at_300_k_w_per_m_k": 0.891, "along_x_y_and_z_at_300_k_w_per_m_k": [0.865, 0.92, 0.888], "by_temperature_w_per_m_k": {"100 K": 0.425, "150 K": 0.604, "200 K": 0.73, "250 K": 0.821, "300 K": 0.891, "400 K": 0.987, "500 K": 1.05, "600 K": 1.09}}, "dielectric_response": {"method": "Perturbation theory in r²SCAN+rVV10 by our DFT code, on a shifted 2×2×2 mesh, with the ions' part from the harmonic modes at Γ. One soft mode can dominate that part in a cell.", "known_error": "These weren't themselves checked against measurements. In 356 oxide cells both constants were a median 2% above those of a method in VASP, whose static constant erred by about 25% against measured oxides. That one was 1.6 to 1.8 times too high for five of nine films with much La or Zr, and only 0.4 to 0.6 of the four highest measured constants, those of Nb₂O₅, SrTa₂O₆, LaLuO₃ and a bismuth borate.", "electronic_dielectric_constant": 2.35, "static_dielectric_constant": 4.18, "mean_born_charges_e": {"B": 2.01, "N": -1.88, "O": -1.65, "Si": 3.21}}, "notes_on_the_results": {"caution": ["In this cell, as last relaxed in r²SCAN+rVV10 by our DFT code, boron has only two neighbours within 2 Å at 1 of 8 sites. The learned potential's fast quench often leaves such atoms, which a real glass needn't have. In r²SCAN+rVV10, cells with them typically have a harmonic mode at 1,800 to 2,100 cm⁻¹, which cells without them lack."]}, "run_times": ["r²SCAN+rVV10 relaxation, perturbation theory with a field and Allen–Feldman sums in our DFT code (99 atoms): 403 s on 16 vCPUs (AMD EPYC)."]}